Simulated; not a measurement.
{"formula": "Ni6OF11", "space_group": "Amm2", "property": "effective masses", "method": {"name": "r²SCAN+U without spin–orbit coupling or phonons, as the bare bands' conductivity masses, averaged over each edge's carriers at 300 K", "program": "The DFT code and BoltzTraP2 26.3.1"}, "notes": ["A carrier's mass is the harmonic mean over directions.", "The distance to the next band is the least at one k-point, among the states within 0.1 eV of the edge.", "The moments are held in their order, which a real crystal may have lost at 300 K. Another order, even of nearly the same energy, can halve or double a heavy mass.", "Values are capped at 50 mₑ. A heavier mass is only rough, and the interpolation's noise can make it far too light.", "The calculated cell is nearly 6 copies of a smaller one. That folds the bands, so the next band can be the same one, brought from another wavevector.", "These masses can depend strongly on the U, and with the same U two codes differed by a quarter in one of our tests. Real carriers in such a crystal may hop as small polarons, which are left out.", "The remaining notes are on the crystal's structure and ground state.", "In our tests on five chlorides and bromides, the gap in r²SCAN with a U was up to 1.5 eV too narrow. We have tested no fluoride, whose gap may be several eV too narrow.", "r²SCAN+U can choose the wrong magnetic order, or give one to a crystal that really has none."], "caution": "Some of these results are doubtful; see the notes after them.", "values": {"electron_mass_mₑ": 8.3, "electron_masses_by_direction_mₑ": {"along a": 4.4, "along b": 7.4, "along c": "over 50"}, "electron_density_of_states_mass_mₑ": 4.9, "effective_density_of_conduction_states_at_300_K_per_cm3": 2.8e+20, "distance_to_the_next_conduction_band_of_its_spin_eV": 2.78, "hole_mass_mₑ": 3.2, "hole_masses_by_direction_mₑ": {"along a": 1.1, "along b": "over 50", "along c": "over 50"}, "hole_density_of_states_mass_mₑ": 5.9, "effective_density_of_valence_states_at_300_K_per_cm3": 3.6e+20, "distance_to_the_next_valence_band_of_its_spin_eV": 0.35}, "structure": {"cell": {"a": 3.062, "b": 6.621, "c": 19.662}, "sites": [["Ni", "2a", 0, 0, 0], ["Ni", "2a", 0, 0, 0.3286], ["Ni", "2a", 0, 0, 0.6643], ["Ni", "2b", 0.5, 0, 0.1702], ["Ni", "2b", 0.5, 0, 0.4969], ["Ni", "2b", 0.5, 0, 0.8325], ["O", "2a", 0, 0, 0.2316], ["F", "2a", 0, 0, 0.1012], ["F", "2a", 0, 0, 0.4306], ["F", "2a", 0, 0, 0.5632], ["F", "2a", 0, 0, 0.7661], ["F", "2a", 0, 0, 0.8983], ["F", "4e", 0.5, 0.1963, 0.665], ["F", "4e", 0.5, 0.1976, 0.9987], ["F", "4e", 0.5, 0.1982, 0.3325]], "relaxed_in": "r²SCAN+U (U = 2.4 eV on Ni)", "starting_structure": "a calculated one from the Materials Project"}, "ground_state": {"method": "r²SCAN+U", "program": "dft", "energy_above_hull_meV_per_atom": 34, "magnetic_order": "antiferromagnetic"}, "notes_on_the_results": {"notes": ["Electrons: 4.41 mₑ along a, 7.44 along b and over 100000 along c, with a harmonic mean of 8.30. Their density-of-states mass, with all bands and valleys, is 4.94 mₑ. At the edge's own wavevector, the next band of its spin lies 3.05 eV higher. Among the states within 0.1 eV of the edge, that vertical distance falls to about 2.78 eV.", "Holes: 1.08 mₑ along a, 5000 along b and over 100000 along c, with a harmonic mean of 3.23. Their density-of-states mass, with all bands and valleys, is 5.87 mₑ. At the edge's own wavevector, the next band of its spin lies 0.42 eV lower. Among the states within 0.1 eV of the edge, that vertical distance falls to about 0.35 eV.", "The gap of these bands, 1.01 eV, is well under HSE06's, 2.49, but HSE06 can overstate the gaps of such compounds, so either may be the nearer."], "on_the_method": {"known_error": "We have no test on magnets or on bands as narrow as its electrons' and holes', whose masses depend strongly on the functional and the U, and whose real carriers often hop as small polarons."}}, "run_times": {"this_property": ["r²SCAN+U single point with band energies, 7 runs (36 atoms, 96 k-points, spin-polarised): from 63 s (bands at 2 k-points) to 7.8 min (bands at 160 k-points) on 16 vCPUs (Intel Xeon), summing to 30 min.", "BoltzTraP2, band interpolation and Boltzmann transport (36 atoms, 6 bands, 89 irreducible k-points): 3 s on 4 vCPUs (AMD EPYC).", "Together these used 7.9 vCPU-hours."]}}